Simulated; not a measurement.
{"material": "amorphous Ge₀.₉Dy₀.₁O₁.₉₅ on 4H-SiC", "family": "amorphous insulators on GaN and silicon carbide", "design": {"channel": "4H-SiC", "host": "Ge", "guest": "Dy", "share": 0.1, "nitrogen": 0}, "what": "one periodic stack of amorphous Ge₀.₉Dy₀.₁O₁.₉₅ and 4H-SiC(0001), with two interfaces", "formula": "Dy4C120Ge32H24O82Si120", "method": "Quenched from the melt with the learned potential PET-MAD, and partly relaxed in r²SCAN (our DFT code) with the channel's inner planes held. The barriers use this stack's line-up, HSE06 edges for the channel, and dielectric-dependent PBE0 edges for the vibrating glass. The channel is two mirrored halves, whose backs are capped with hydrogen and face each other across a gap.", "check_against_measurements": {"summary": "Barriers for holes were compared with 18 photoemission values from three groups, mostly of simple oxides on GaN. A change of insulator within one group's values was 0.63 eV off, against 1.03 eV for predicting no change, but among the metal oxides alone it was hardly better than predicting no change. Barriers for electrons failed the same check (1.6 eV off, no better than no change), and oxynitrides, the interface's own dipole and the other properties are unchecked.", "properties": {"barrier for holes": {"bar": "missed, with an error in a change of 0.63 eV, where 0.5 was allowed and predicting no change gives 1.03", "least_change_taken_as_resolved": "0.65 eV"}}, "failed": {"barrier for electrons": "an error in a change of 1.63 eV, against a bar of 0.50 and 1.60 for predicting no change"}}, "known_limit": "Against 12 measured cases on GaN and SiC, ten of this method's conduction edges were within about 0.8 eV, as often high as low. MgO's was about 3 eV too low, and that of an oxide of Al and Ti 1.5 eV too high. So a change in the barrier for electrons between insulators was no better than predicting none. Where our DFT code holds a lanthanide's 4f shell in the core, it uses pslibrary's PAW files with an added f projector. That projector was set by agreement with VASP, so a repeat in VASP isn't wholly independent.", "caveats": ["The learned potential treated Dy as Y. DFT has Dy with its 4f shell in the core, so the edges leave out any 4f levels.", "By our own rule, a cell is partly crystallised if its cations' strongest Bragg peak is over half a perfect crystal's. Glassy ones have 0.15 to 0.4 of it, and some lie between.", "The hybrid's gaps of these glasses can miss those of real films by about 2 eV either way. Silica's is 9.9 eV against a measured 8.9 (Afanas'ev and Stesmans, 2000), and MgO's barriers on GaN are 2.3 eV for holes and 0.1 for electrons, against a measured 1.2 and 2.8 (Supardan and colleagues, 2019)."], "quench_ps": 13.8, "partly_crystallised": false, "strongest_bragg_peak_of_the_cations": 0.281, "barriers_ev": {"electrons": 0.132, "holes": 2.954}, "r2scan_gap_at_one_k_point_ev": 2.668, "largest_force_left_ev_angstrom": 0.054, "structure_from_learned_potential": {"lattice_angstrom": [[9.228, 5.328, 0.0], [-9.228, 5.328, 0.0], [0.0, 0.0, 46.261]], "sites_fractional": [["Si", 0.9999, 0.4968, 0.5916], ["Si", 0.1665, 0.8354, 0.5917], ["Si", 0.9879, 0.9942, 0.5941], ["Si", 0.1692, 0.3363, 0.5924], ["Si", 0.3304, 0.6682, 0.5902], ["Si", 0.3334, 0.1632, 0.5939], ["Si", 0.4969, 0.497, 0.5918], ["Si", 0.6578, 0.835, 0.5941], ["Si", 0.4979, 0.0029, 0.5907], ["Si", 0.6637, 0.3366, 0.5914], ["Si", 0.8398, 0.6669, 0.5937], ["Si", 0.8264, 0.1684, 0.5927], ["C", 0.1632, 0.6669, 0.5782], ["C", 0.3308, 0.0, 0.5782], ["C", 0.1636, 0.1631, 0.5813], ["C", 0.3339, 0.5019, 0.5778], ["C", 0.4968, 0.835, 0.5778], ["C", 0.4952, 0.3312, 0.5783], ["C", 0.6681, 0.6682, 0.5815], ["C", 0.826, 0.0002, 0.5797], ["C", 0.6639, 0.1697, 0.578], ["C", 0.8337, 0.4999, 0.5786], ["C", 0.9993, 0.8345, 0.5789], ["C", 0.9988, 0.3302, 0.5789], ["Si", 0.1658, 0.6668, 0.5376], ["Si", 0.3326, 0.0002, 0.5377], ["Si", 0.166, 0.1656, 0.5391], ["Si", 0.3335, 0.5001, 0.5376], ["Si", 0.5, 0.8338, 0.5376], ["Si", 0.4987, 0.3325, 0.5378], ["Si", 0.6673, 0.6673, 0.539], ["Si", 0.8318, 0.9999, 0.5386], ["Si", 0.6664, 0.1672, 0.5377], ["Si", 0.8335, 0.5002, 0.538], ["Si", 0.9998, 0.8336, 0.5382], ["Si", 0.9996, 0.3324, 0.5381], ["C", 0.1667, 0.5, 0.5245], ["C", 0.3333, 0.8333, 0.5245], ["C", 0.1667, 1.0, 0.5245], ["C", 0.3333, 0.3333, 0.5245], ["C", 0.5, 0.6667, 0.5245], ["C", 0.5, 0.1667, 0.5245], ["C", 0.6667, 0.5, 0.5245], ["C", 0.8333, 0.8333, 0.5245], ["C", 0.6667, 1.0, 0.5245], ["C", 0.8333, 0.3333, 0.5245], ["C", 0.0, 0.6667, 0.5245], ["C", 0.0, 0.1667, 0.5245], ["Si", 0.1667, 0.5, 0.4835], ["Si", 0.3333, 0.8333, 0.4835], ["Si", 0.1667, 1.0, 0.4835], ["Si", 0.3333, 0.3333, 0.4835], ["Si", 0.5, 0.6667, 0.4835], ["Si", 0.5, 0.1667, 0.4835], ["Si", 0.6667, 0.5, 0.4835], ["Si", 0.8333, 0.8333, 0.4835], ["Si", 0.6667, 1.0, 0.4835], ["Si", 0.8333, 0.3333, 0.4835], ["Si", 0.0, 0.6667, 0.4835], ["Si", 0.0, 0.1667, 0.4835], ["C", 0.1667, 0.6667, 0.4699], ["C", 0.3333, 0.0, 0.4699], ["C", 0.1667, 0.1667, 0.4699], ["C", 0.3333, 0.5, 0.4699], ["C", 0.5, 0.8333, 0.4699], ["C", 0.5, 0.3333, 0.4699], ["C", 0.6667, 0.6667, 0.4699], ["C", 0.8333, 0.0, 0.4699], ["C", 0.6667, 0.1667, 0.4699], ["C", 0.8333, 0.5, 0.4699], ["C", 0.0, 0.8333, 0.4699], ["C", 0.0, 0.3333, 0.4699], ["Si", 0.1667, 0.6667, 0.4291], ["Si", 0.3333, 0.0, 0.4291], ["Si", 0.1667, 0.1667, 0.4291], ["Si", 0.3333, 0.5, 0.4291], ["Si", 0.5, 0.8333, 0.4291], ["Si", 0.5, 0.3333, 0.4291], ["Si", 0.6667, 0.6667, 0.4291], ["Si", 0.8333, 0.0, 0.4291], ["Si", 0.6667, 0.1667, 0.4291], ["Si", 0.8333, 0.5, 0.4291], ["Si", 0.0, 0.8333, 0.4291], ["Si", 0.0, 0.3333, 0.4291], ["C", 1.0, 0.5, 0.4156], ["C", 0.1667, 0.8333, 0.4156], ["C", 0.0, 0.0, 0.4156], ["C", 0.1667, 0.3333, 0.4156], ["C", 0.3333, 0.6667, 0.4156], ["C", 0.3333, 0.1667, 0.4156], ["C", 0.5, 0.5, 0.4156], ["C", 0.6667, 0.8333, 0.4156], ["C", 0.5, 1.0, 0.4156], ["C", 0.6667, 0.3333, 0.4156], ["C", 0.8333, 0.6667, 0.4156], ["C", 0.8333, 0.1667, 0.4156], ["Si", 1.0, 0.5, 0.3747], ["Si", 0.1667, 0.8333, 0.3747], ["Si", 0.0, 0.0, 0.3747], ["Si", 0.1667, 0.3333, 0.3747], ["Si", 0.3333, 0.6667, 0.3747], ["Si", 0.3333, 0.1667, 0.3747], ["Si", 0.5, 0.5, 0.3747], ["Si", 0.6667, 0.8333, 0.3747], ["Si", 0.5, 1.0, 0.3747], ["Si", 0.6667, 0.3333, 0.3747], ["Si", 0.8333, 0.6667, 0.3747], ["Si", 0.8333, 0.1667, 0.3747], ["C", 0.1667, 0.6667, 0.361], ["C", 0.3333, 0.0, 0.361], ["C", 0.1667, 0.1667, 0.361], ["C", 0.3333, 0.5, 0.361], ["C", 0.5, 0.8333, 0.361], ["C", 0.5, 0.3333, 0.361], ["C", 0.6667, 0.6667, 0.361], ["C", 0.8333, 0.0, 0.361], ["C", 0.6667, 0.1667, 0.361], ["C", 0.8333, 0.5, 0.361], ["C", 0.0, 0.8333, 0.361], ["C", 0.0, 0.3333, 0.361], ["H", 0.1667, 0.6667, 0.3379], ["H", 0.3333, 0.0, 0.3379], ["H", 0.1667, 0.1667, 0.3379], ["H", 0.3333, 0.5, 0.3379], ["H", 0.5, 0.8333, 0.3379], ["H", 0.5, 0.3333, 0.3379], ["H", 0.6667, 0.6667, 0.3379], ["H", 0.8333, 0.0, 0.3379], ["H", 0.6667, 0.1667, 0.3379], ["H", 0.8333, 0.5, 0.3379], ["H", 0.0, 0.8333, 0.3379], ["H", 0.0, 0.3333, 0.3379], ["Si", 0.005, 0.5024, 0.0007], ["Si", 0.162, 0.8325, 0.0009], ["Si", 0.9949, 0.002, 0.9998], ["Si", 0.1698, 0.3357, 0.9993], ["Si", 0.3381, 0.678, 0.9996], ["Si", 0.3269, 0.1649, 0.0017], ["Si", 0.4969, 0.4981, 0.9981], ["Si", 0.6724, 0.8392, 0.9978], ["Si", 0.5015, 0.007, 0.9999], ["Si", 0.6672, 0.3354, 0.0005], ["Si", 0.835, 0.6703, 0.9994], ["Si", 0.8339, 0.1698, 0.0013], ["C", 0.1687, 0.6698, 0.0142], ["C", 0.3311, 0.9995, 0.0135], ["C", 0.1628, 0.1675, 0.0142], ["C", 0.335, 0.5058, 0.0124], ["C", 0.5062, 0.8411, 0.0126], ["C", 0.4983, 0.3338, 0.0135], ["C", 0.6651, 0.6667, 0.0115], ["C", 0.8318, 0.0023, 0.0142], ["C", 0.6671, 0.1703, 0.0143], ["C", 0.8354, 0.5029, 0.0128], ["C", 0.998, 0.836, 0.014], ["C", 0.0031, 0.3353, 0.0135], ["Si", 0.1672, 0.667, 0.0546], ["Si", 0.333, 0.9997, 0.0545], ["Si", 0.1655, 0.1667, 0.0546], ["Si", 0.3338, 0.5011, 0.0538], ["Si", 0.5017, 0.835, 0.0539], ["Si", 0.4998, 0.3338, 0.0543], ["Si", 0.666, 0.6666, 0.0535], ["Si", 0.8328, 0.0, 0.0545], ["Si", 0.6665, 0.1669, 0.0547], ["Si", 0.8337, 0.5007, 0.0541], ["Si", 0.9995, 0.8339, 0.0545], ["Si", 0.001, 0.3336, 0.0544], ["C", 0.1667, 0.5, 0.0679], ["C", 0.3333, 0.8333, 0.0679], ["C", 0.1667, 1.0, 0.0679], ["C", 0.3333, 0.3333, 0.0679], ["C", 0.5, 0.6667, 0.0679], ["C", 0.5, 0.1667, 0.0679], ["C", 0.6667, 0.5, 0.0679], ["C", 0.8333, 0.8333, 0.0679], ["C", 0.6667, 1.0, 0.0679], ["C", 0.8333, 0.3333, 0.0679], ["C", 0.0, 0.6667, 0.0679], ["C", 0.0, 0.1667, 0.0679], ["Si", 0.1667, 0.5, 0.1089], ["Si", 0.3333, 0.8333, 0.1089], ["Si", 0.1667, 1.0, 0.1089], ["Si", 0.3333, 0.3333, 0.1089], ["Si", 0.5, 0.6667, 0.1089], ["Si", 0.5, 0.1667, 0.1089], ["Si", 0.6667, 0.5, 0.1089], ["Si", 0.8333, 0.8333, 0.1089], ["Si", 0.6667, 1.0, 0.1089], ["Si", 0.8333, 0.3333, 0.1089], ["Si", 0.0, 0.6667, 0.1089], ["Si", 0.0, 0.1667, 0.1089], ["C", 0.1667, 0.6667, 0.1225], ["C", 0.3333, 0.0, 0.1225], ["C", 0.1667, 0.1667, 0.1225], ["C", 0.3333, 0.5, 0.1225], ["C", 0.5, 0.8333, 0.1225], ["C", 0.5, 0.3333, 0.1225], ["C", 0.6667, 0.6667, 0.1225], ["C", 0.8333, 0.0, 0.1225], ["C", 0.6667, 0.1667, 0.1225], ["C", 0.8333, 0.5, 0.1225], ["C", 0.0, 0.8333, 0.1225], ["C", 0.0, 0.3333, 0.1225], ["Si", 0.1667, 0.6667, 0.1633], ["Si", 0.3333, 0.0, 0.1633], ["Si", 0.1667, 0.1667, 0.1633], ["Si", 0.3333, 0.5, 0.1633], ["Si", 0.5, 0.8333, 0.1633], ["Si", 0.5, 0.3333, 0.1633], ["Si", 0.6667, 0.6667, 0.1633], ["Si", 0.8333, 0.0, 0.1633], ["Si", 0.6667, 0.1667, 0.1633], ["Si", 0.8333, 0.5, 0.1633], ["Si", 0.0, 0.8333, 0.1633], ["Si", 0.0, 0.3333, 0.1633], ["C", 1.0, 0.5, 0.1768], ["C", 0.1667, 0.8333, 0.1768], ["C", 0.0, 0.0, 0.1768], ["C", 0.1667, 0.3333, 0.1768], ["C", 0.3333, 0.6667, 0.1768], ["C", 0.3333, 0.1667, 0.1768], ["C", 0.5, 0.5, 0.1768], ["C", 0.6667, 0.8333, 0.1768], ["C", 0.5, 1.0, 0.1768], ["C", 0.6667, 0.3333, 0.1768], ["C", 0.8333, 0.6667, 0.1768], ["C", 0.8333, 0.1667, 0.1768], ["Si", 1.0, 0.5, 0.2177], ["Si", 0.1667, 0.8333, 0.2177], ["Si", 0.0, 0.0, 0.2177], ["Si", 0.1667, 0.3333, 0.2177], ["Si", 0.3333, 0.6667, 0.2177], ["Si", 0.3333, 0.1667, 0.2177], ["Si", 0.5, 0.5, 0.2177], ["Si", 0.6667, 0.8333, 0.2177], ["Si", 0.5, 1.0, 0.2177], ["Si", 0.6667, 0.3333, 0.2177], ["Si", 0.8333, 0.6667, 0.2177], ["Si", 0.8333, 0.1667, 0.2177], ["C", 0.1667, 0.6667, 0.2313], ["C", 0.3333, 0.0, 0.2313], ["C", 0.1667, 0.1667, 0.2313], ["C", 0.3333, 0.5, 0.2313], ["C", 0.5, 0.8333, 0.2313], ["C", 0.5, 0.3333, 0.2313], ["C", 0.6667, 0.6667, 0.2313], ["C", 0.8333, 0.0, 0.2313], ["C", 0.6667, 0.1667, 0.2313], ["C", 0.8333, 0.5, 0.2313], ["C", 0.0, 0.8333, 0.2313], ["C", 0.0, 0.3333, 0.2313], ["H", 0.1667, 0.6667, 0.2545], ["H", 0.3333, 0.0, 0.2545], ["H", 0.1667, 0.1667, 0.2545], ["H", 0.3333, 0.5, 0.2545], ["H", 0.5, 0.8333, 0.2545], ["H", 0.5, 0.3333, 0.2545], ["H", 0.6667, 0.6667, 0.2545], ["H", 0.8333, 0.0, 0.2545], ["H", 0.6667, 0.1667, 0.2545], ["H", 0.8333, 0.5, 0.2545], ["H", 0.0, 0.8333, 0.2545], ["H", 0.0, 0.3333, 0.2545], ["Ge", 0.8421, 0.6008, 0.7559], ["O", 0.2692, 0.9652, 0.7473], ["O", 0.5784, 0.8303, 0.8594], ["O", 0.3915, 0.8707, 0.6708], ["O", 0.1944, 0.7981, 0.8078], ["O", 0.9419, 0.5126, 0.743], ["Ge", 0.3172, 0.4637, 0.654], ["Ge", 0.6644, 0.8479, 0.8247], ["Ge", 0.3799, 0.0962, 0.7219], ["O", 0.057, 0.0525, 0.7325], ["O", 0.7914, 0.8032, 0.8334], ["O", 0.8577, 0.2818, 0.7829], ["O", 0.4972, 0.0073, 0.626], ["O", 0.5393, 0.572, 0.7209], ["O", 0.8694, 0.6667, 0.6286], ["O", 0.9782, 0.9986, 0.9649], ["Ge", 0.5771, 0.7347, 0.8924], ["O", 0.2532, 0.2779, 0.9111], ["O", 0.7378, 0.8021, 0.6801], ["O", 0.481, 0.4737, 0.9622], ["O", 0.1766, 0.8479, 0.6279], ["O", 0.6588, 0.3477, 0.6265], ["O", 0.1868, 0.3566, 0.627], ["O", 0.8446, 0.6833, 0.9636], ["O", 0.4395, 0.098, 0.8663], ["O", 0.4434, 0.6329, 0.6697], ["O", 0.9236, 0.6009, 0.7948], ["O", 0.8521, 0.3513, 0.6756], ["Ge", 0.5556, 0.1834, 0.9427], ["O", 0.2961, 0.048, 0.6876], ["O", 0.4504, 0.228, 0.9217], ["Ge", 0.934, 0.3494, 0.7487], ["O", 0.3515, 0.7092, 0.9651], ["Ge", 0.2658, 0.5154, 0.7627], ["O", 0.8348, 0.2605, 0.8647], ["Ge", 0.6928, 0.6368, 0.6978], ["Ge", 0.8387, 0.8995, 0.9365], ["O", 0.5601, 0.1399, 0.7266], ["Ge", 0.3095, 0.3888, 0.8789], ["O", 0.0036, 0.8881, 0.9201], ["Ge", 0.3526, 0.775, 0.9303], ["O", 0.6676, 0.3309, 0.965], ["O", 0.468, 0.5496, 0.8868], ["Dy", 0.1511, 0.2337, 0.7048], ["O", 0.0242, 0.2495, 0.8253], ["Dy", 0.2424, 0.0385, 0.9019], ["O", 0.4601, 0.955, 0.7832], ["O", 0.1724, 0.5173, 0.7935], ["O", 0.3124, 0.1614, 0.9663], ["Dy", 0.9873, 0.8183, 0.8219], ["O", 0.63, 0.918, 0.738], ["O", 0.0333, 0.5345, 0.8409], ["Ge", 0.0236, 0.7424, 0.6516], ["Dy", 0.6284, 0.0743, 0.8699], ["Ge", 0.9921, 0.9634, 0.7636], ["O", 0.1484, 0.8196, 0.9655], ["Ge", 0.7196, 0.2008, 0.6572], ["O", 0.978, 0.1107, 0.6773], ["Ge", 0.0007, 0.751, 0.9415], ["O", 0.5168, 0.838, 0.9117], ["O", 0.8537, 0.2041, 0.725], ["O", 0.3867, 0.1267, 0.8068], ["O", 0.8111, 0.1766, 0.6278], ["O", 0.6599, 0.4951, 0.674], ["Ge", 0.8412, 0.1856, 0.9296], ["Ge", 0.6741, 0.0718, 0.7173], ["Ge", 0.0089, 0.3628, 0.8518], ["O", 0.8517, 0.0436, 0.9143], ["O", 0.1579, 0.993, 0.8544], ["Ge", 0.5019, 0.4358, 0.7463], ["O", 0.9488, 0.9619, 0.6279], ["O", 0.7323, 0.7595, 0.9092], ["O", 0.6725, 0.1645, 0.9171], ["O", 0.3278, 0.6689, 0.6254], ["O", 0.1224, 0.9861, 0.7906], ["Ge", 0.0259, 0.4692, 0.6633], ["O", 0.5006, 0.0249, 0.9642], ["O", 0.2977, 0.8921, 0.918], ["O", 0.3489, 0.2985, 0.852], ["O", 0.8841, 0.0227, 0.7821], ["O", 0.3565, 0.338, 0.672], ["O", 0.4806, 0.4732, 0.6273], ["O", 0.8773, 0.7765, 0.7707], ["O", 0.9853, 0.6201, 0.917], ["Ge", 0.0598, 0.5153, 0.9293], ["O", 0.9805, 0.3431, 0.9155], ["Ge", 0.3305, 0.1294, 0.8418], ["O", 0.6905, 0.8483, 0.9626], ["Ge", 0.2962, 0.9656, 0.7853], ["O", 0.1177, 0.3835, 0.7415], ["O", 0.1585, 0.4322, 0.677], ["Ge", 0.9079, 0.9373, 0.666], ["O", 0.6785, 0.0484, 0.6797], ["O", 0.63, 0.84, 0.629], ["O", 0.3763, 0.4432, 0.7702], ["O", 0.2355, 0.6, 0.9163], ["O", 0.1729, 0.4224, 0.8698], ["Ge", 0.5021, 0.8374, 0.766], ["Ge", 0.3857, 0.0258, 0.6557], ["O", 0.7172, 0.0382, 0.8237], ["Ge", 0.8763, 0.1528, 0.8029], ["O", 0.3832, 0.2626, 0.7301], ["Ge", 0.469, 0.7863, 0.6503], ["O", 0.3566, 0.158, 0.6298], ["O", 0.066, 0.6408, 0.6747], ["O", 0.0099, 0.4958, 0.6263], ["O", 0.1858, 0.3324, 0.9639], ["O", 0.835, 0.6582, 0.7196], ["O", 0.3538, 0.69, 0.7489], ["O", 0.0161, 0.8622, 0.6752], ["O", 0.0165, 0.5048, 0.9658], ["Ge", 0.5249, 0.3572, 0.6526], ["O", 0.6585, 0.4614, 0.7635], ["Ge", 0.0828, 0.6042, 0.8058], ["Ge", 0.332, 0.3162, 0.9468], ["O", 0.5496, 0.1986, 0.6677], ["O", 0.8307, 0.1759, 0.9664], ["O", 0.5603, 0.7636, 0.794]]}, "structure_after_r2scan": {"lattice_angstrom": [[9.228, 5.328, 0.0], [-9.228, 5.328, 0.0], [0.0, 0.0, 46.261]], "sites_fractional": [["Si", 0.0019, 0.4957, 0.5918], ["Si", 0.1691, 0.8347, 0.5916], ["Si", 0.9909, 0.9939, 0.5941], ["Si", 0.1713, 0.335, 0.5926], ["Si", 0.3325, 0.6666, 0.5905], ["Si", 0.3368, 0.1629, 0.5939], ["Si", 0.4991, 0.4967, 0.5917], ["Si", 0.6605, 0.8335, 0.594], ["Si", 0.4996, 0.0006, 0.5904], ["Si", 0.666, 0.3371, 0.5912], ["Si", 0.8425, 0.6664, 0.5938], ["Si", 0.8286, 0.1674, 0.5927], ["C", 0.1653, 0.6659, 0.5785], ["C", 0.3331, 0.9994, 0.5782], ["C", 0.1659, 0.1625, 0.5816], ["C", 0.3353, 0.5009, 0.578], ["C", 0.4988, 0.8332, 0.5778], ["C", 0.4972, 0.3311, 0.5782], ["C", 0.6702, 0.6673, 0.5816], ["C", 0.8286, 0.9994, 0.5798], ["C", 0.6656, 0.169, 0.5783], ["C", 0.8364, 0.4996, 0.5786], ["C", 0.0016, 0.8343, 0.579], ["C", 0.0009, 0.3295, 0.5791], ["Si", 0.1661, 0.6666, 0.5378], ["Si", 0.3329, 0.0001, 0.5377], ["Si", 0.1665, 0.1654, 0.5391], ["Si", 0.3337, 0.5, 0.5376], ["Si", 0.5001, 0.8333, 0.5376], ["Si", 0.4988, 0.3323, 0.5378], ["Si", 0.6678, 0.6672, 0.539], ["Si", 0.8322, 0.9998, 0.5386], ["Si", 0.6667, 0.1672, 0.5378], ["Si", 0.8341, 0.5002, 0.538], ["Si", 0.0002, 0.8334, 0.5382], ["Si", 0.9999, 0.3322, 0.5382], ["C", 0.1667, 0.5, 0.5245], ["C", 0.3333, 0.8333, 0.5245], ["C", 0.1667, 1.0, 0.5245], ["C", 0.3333, 0.3333, 0.5245], ["C", 0.5, 0.6667, 0.5245], ["C", 0.5, 0.1667, 0.5245], ["C", 0.6667, 0.5, 0.5245], ["C", 0.8333, 0.8333, 0.5245], ["C", 0.6667, 1.0, 0.5245], ["C", 0.8333, 0.3333, 0.5245], ["C", 0.0, 0.6667, 0.5245], ["C", 0.0, 0.1667, 0.5245], ["Si", 0.1667, 0.5, 0.4835], ["Si", 0.3333, 0.8333, 0.4835], ["Si", 0.1667, 1.0, 0.4835], ["Si", 0.3333, 0.3333, 0.4835], ["Si", 0.5, 0.6667, 0.4835], ["Si", 0.5, 0.1667, 0.4835], ["Si", 0.6667, 0.5, 0.4835], ["Si", 0.8333, 0.8333, 0.4835], ["Si", 0.6667, 1.0, 0.4835], ["Si", 0.8333, 0.3333, 0.4835], ["Si", 0.0, 0.6667, 0.4835], ["Si", 0.0, 0.1667, 0.4835], ["C", 0.1667, 0.6667, 0.4699], ["C", 0.3333, 0.0, 0.4699], ["C", 0.1667, 0.1667, 0.4699], ["C", 0.3333, 0.5, 0.4699], ["C", 0.5, 0.8333, 0.4699], ["C", 0.5, 0.3333, 0.4699], ["C", 0.6667, 0.6667, 0.4699], ["C", 0.8333, 0.0, 0.4699], ["C", 0.6667, 0.1667, 0.4699], ["C", 0.8333, 0.5, 0.4699], ["C", 0.0, 0.8333, 0.4699], ["C", 0.0, 0.3333, 0.4699], ["Si", 0.1667, 0.6667, 0.4291], ["Si", 0.3333, 0.0, 0.4291], ["Si", 0.1667, 0.1667, 0.4291], ["Si", 0.3333, 0.5, 0.4291], ["Si", 0.5, 0.8333, 0.4291], ["Si", 0.5, 0.3333, 0.4291], ["Si", 0.6667, 0.6667, 0.4291], ["Si", 0.8333, 0.0, 0.4291], ["Si", 0.6667, 0.1667, 0.4291], ["Si", 0.8333, 0.5, 0.4291], ["Si", 0.0, 0.8333, 0.4291], ["Si", 0.0, 0.3333, 0.4291], ["C", 1.0, 0.5, 0.4156], ["C", 0.1667, 0.8333, 0.4156], ["C", 0.0, 0.0, 0.4156], ["C", 0.1667, 0.3333, 0.4156], ["C", 0.3333, 0.6667, 0.4156], ["C", 0.3333, 0.1667, 0.4156], ["C", 0.5, 0.5, 0.4156], ["C", 0.6667, 0.8333, 0.4156], ["C", 0.5, 1.0, 0.4156], ["C", 0.6667, 0.3333, 0.4156], ["C", 0.8333, 0.6667, 0.4156], ["C", 0.8333, 0.1667, 0.4156], ["Si", 1.0, 0.5, 0.3747], ["Si", 0.1667, 0.8333, 0.3747], ["Si", 0.0, 0.0, 0.3747], ["Si", 0.1667, 0.3333, 0.3747], ["Si", 0.3333, 0.6667, 0.3747], ["Si", 0.3333, 0.1667, 0.3747], ["Si", 0.5, 0.5, 0.3747], ["Si", 0.6667, 0.8333, 0.3747], ["Si", 0.5, 1.0, 0.3747], ["Si", 0.6667, 0.3333, 0.3747], ["Si", 0.8333, 0.6667, 0.3747], ["Si", 0.8333, 0.1667, 0.3747], ["C", 0.1667, 0.6667, 0.361], ["C", 0.3333, 0.0, 0.361], ["C", 0.1667, 0.1667, 0.361], ["C", 0.3333, 0.5, 0.361], ["C", 0.5, 0.8333, 0.361], ["C", 0.5, 0.3333, 0.361], ["C", 0.6667, 0.6667, 0.361], ["C", 0.8333, 0.0, 0.361], ["C", 0.6667, 0.1667, 0.361], ["C", 0.8333, 0.5, 0.361], ["C", 0.0, 0.8333, 0.361], ["C", 0.0, 0.3333, 0.361], ["H", 0.1667, 0.6667, 0.3379], ["H", 0.3333, 0.0, 0.3379], ["H", 0.1667, 0.1667, 0.3379], ["H", 0.3333, 0.5, 0.3379], ["H", 0.5, 0.8333, 0.3379], ["H", 0.5, 0.3333, 0.3379], ["H", 0.6667, 0.6667, 0.3379], ["H", 0.8333, 0.0, 0.3379], ["H", 0.6667, 0.1667, 0.3379], ["H", 0.8333, 0.5, 0.3379], ["H", 0.0, 0.8333, 0.3379], ["H", 0.0, 0.3333, 0.3379], ["Si", 0.0039, 0.4995, 0.0008], ["Si", 0.162, 0.8299, 0.0009], ["Si", 0.9954, 0.9996, 0.9999], ["Si", 0.1658, 0.3337, 0.0009], ["Si", 0.3374, 0.6745, 0.9998], ["Si", 0.3282, 0.1645, 0.0012], ["Si", 0.496, 0.4967, 0.9986], ["Si", 0.6721, 0.8364, 0.998], ["Si", 0.5011, 0.003, 0.9997], ["Si", 0.6658, 0.3314, 0.9997], ["Si", 0.8351, 0.6678, 0.9993], ["Si", 0.8331, 0.1665, 0.0016], ["C", 0.1681, 0.6672, 0.0141], ["C", 0.3312, 0.9983, 0.013], ["C", 0.1634, 0.1658, 0.0141], ["C", 0.3338, 0.5034, 0.0129], ["C", 0.5053, 0.8378, 0.0127], ["C", 0.4988, 0.3325, 0.0133], ["C", 0.6653, 0.6646, 0.0114], ["C", 0.8321, 0.0002, 0.0143], ["C", 0.6664, 0.1674, 0.0141], ["C", 0.8342, 0.5, 0.0123], ["C", 0.998, 0.8338, 0.0139], ["C", 0.0003, 0.3329, 0.0141], ["Si", 0.1671, 0.6666, 0.0546], ["Si", 0.3328, 0.9995, 0.0543], ["Si", 0.1654, 0.1661, 0.0546], ["Si", 0.3336, 0.5009, 0.0541], ["Si", 0.5018, 0.8346, 0.0539], ["Si", 0.5, 0.3334, 0.0542], ["Si", 0.6661, 0.666, 0.0535], ["Si", 0.8327, 0.9996, 0.0545], ["Si", 0.6663, 0.1664, 0.0546], ["Si", 0.8333, 0.5, 0.054], ["Si", 0.9994, 0.8334, 0.0544], ["Si", 0.0003, 0.3332, 0.0547], ["C", 0.1667, 0.5, 0.0679], ["C", 0.3333, 0.8333, 0.0679], ["C", 0.1667, 1.0, 0.0679], ["C", 0.3333, 0.3333, 0.0679], ["C", 0.5, 0.6667, 0.0679], ["C", 0.5, 0.1667, 0.0679], ["C", 0.6667, 0.5, 0.0679], ["C", 0.8333, 0.8333, 0.0679], ["C", 0.6667, 1.0, 0.0679], ["C", 0.8333, 0.3333, 0.0679], ["C", 0.0, 0.6667, 0.0679], ["C", 0.0, 0.1667, 0.0679], ["Si", 0.1667, 0.5, 0.1089], ["Si", 0.3333, 0.8333, 0.1089], ["Si", 0.1667, 1.0, 0.1089], ["Si", 0.3333, 0.3333, 0.1089], ["Si", 0.5, 0.6667, 0.1089], ["Si", 0.5, 0.1667, 0.1089], ["Si", 0.6667, 0.5, 0.1089], ["Si", 0.8333, 0.8333, 0.1089], ["Si", 0.6667, 1.0, 0.1089], ["Si", 0.8333, 0.3333, 0.1089], ["Si", 0.0, 0.6667, 0.1089], ["Si", 0.0, 0.1667, 0.1089], ["C", 0.1667, 0.6667, 0.1225], ["C", 0.3333, 0.0, 0.1225], ["C", 0.1667, 0.1667, 0.1225], ["C", 0.3333, 0.5, 0.1225], ["C", 0.5, 0.8333, 0.1225], ["C", 0.5, 0.3333, 0.1225], ["C", 0.6667, 0.6667, 0.1225], ["C", 0.8333, 0.0, 0.1225], ["C", 0.6667, 0.1667, 0.1225], ["C", 0.8333, 0.5, 0.1225], ["C", 0.0, 0.8333, 0.1225], ["C", 0.0, 0.3333, 0.1225], ["Si", 0.1667, 0.6667, 0.1633], ["Si", 0.3333, 0.0, 0.1633], ["Si", 0.1667, 0.1667, 0.1633], ["Si", 0.3333, 0.5, 0.1633], ["Si", 0.5, 0.8333, 0.1633], ["Si", 0.5, 0.3333, 0.1633], ["Si", 0.6667, 0.6667, 0.1633], ["Si", 0.8333, 0.0, 0.1633], ["Si", 0.6667, 0.1667, 0.1633], ["Si", 0.8333, 0.5, 0.1633], ["Si", 0.0, 0.8333, 0.1633], ["Si", 0.0, 0.3333, 0.1633], ["C", 1.0, 0.5, 0.1768], ["C", 0.1667, 0.8333, 0.1768], ["C", 0.0, 0.0, 0.1768], ["C", 0.1667, 0.3333, 0.1768], ["C", 0.3333, 0.6667, 0.1768], ["C", 0.3333, 0.1667, 0.1768], ["C", 0.5, 0.5, 0.1768], ["C", 0.6667, 0.8333, 0.1768], ["C", 0.5, 1.0, 0.1768], ["C", 0.6667, 0.3333, 0.1768], ["C", 0.8333, 0.6667, 0.1768], ["C", 0.8333, 0.1667, 0.1768], ["Si", 1.0, 0.5, 0.2177], ["Si", 0.1667, 0.8333, 0.2177], ["Si", 0.0, 0.0, 0.2177], ["Si", 0.1667, 0.3333, 0.2177], ["Si", 0.3333, 0.6667, 0.2177], ["Si", 0.3333, 0.1667, 0.2177], ["Si", 0.5, 0.5, 0.2177], ["Si", 0.6667, 0.8333, 0.2177], ["Si", 0.5, 1.0, 0.2177], ["Si", 0.6667, 0.3333, 0.2177], ["Si", 0.8333, 0.6667, 0.2177], ["Si", 0.8333, 0.1667, 0.2177], ["C", 0.1667, 0.6667, 0.2313], ["C", 0.3333, 0.0, 0.2313], ["C", 0.1667, 0.1667, 0.2313], ["C", 0.3333, 0.5, 0.2313], ["C", 0.5, 0.8333, 0.2313], ["C", 0.5, 0.3333, 0.2313], ["C", 0.6667, 0.6667, 0.2313], ["C", 0.8333, 0.0, 0.2313], ["C", 0.6667, 0.1667, 0.2313], ["C", 0.8333, 0.5, 0.2313], ["C", 0.0, 0.8333, 0.2313], ["C", 0.0, 0.3333, 0.2313], ["H", 0.1667, 0.6667, 0.2545], ["H", 0.3333, 0.0, 0.2545], ["H", 0.1667, 0.1667, 0.2545], ["H", 0.3333, 0.5, 0.2545], ["H", 0.5, 0.8333, 0.2545], ["H", 0.5, 0.3333, 0.2545], ["H", 0.6667, 0.6667, 0.2545], ["H", 0.8333, 0.0, 0.2545], ["H", 0.6667, 0.1667, 0.2545], ["H", 0.8333, 0.5, 0.2545], ["H", 0.0, 0.8333, 0.2545], ["H", 0.0, 0.3333, 0.2545], ["Ge", 0.8597, 0.5869, 0.7551], ["O", 0.2905, 0.9549, 0.7468], ["O", 0.5956, 0.8129, 0.8595], ["O", 0.403, 0.8708, 0.6714], ["O", 0.2132, 0.7822, 0.8067], ["O", 0.9584, 0.4975, 0.7427], ["Ge", 0.3272, 0.463, 0.6535], ["Ge", 0.6802, 0.8295, 0.8246], ["Ge", 0.397, 0.0887, 0.7216], ["O", 0.0828, 0.0467, 0.7322], ["O", 0.8054, 0.782, 0.8326], ["O", 0.8794, 0.2675, 0.7834], ["O", 0.4975, 0.9977, 0.6257], ["O", 0.5561, 0.5661, 0.7221], ["O", 0.8751, 0.6676, 0.6288], ["O", 0.9811, 0.9962, 0.9649], ["Ge", 0.5835, 0.7167, 0.8928], ["O", 0.2612, 0.2724, 0.9132], ["O", 0.7506, 0.7971, 0.6814], ["O", 0.4738, 0.4739, 0.9626], ["O", 0.1825, 0.8464, 0.6278], ["O", 0.6634, 0.3554, 0.626], ["O", 0.1909, 0.3538, 0.6274], ["O", 0.8469, 0.6803, 0.9633], ["O", 0.4567, 0.066, 0.8642], ["O", 0.4521, 0.6311, 0.6702], ["O", 0.9412, 0.5856, 0.7942], ["O", 0.8663, 0.3441, 0.677], ["Ge", 0.5623, 0.1707, 0.9417], ["O", 0.3106, 0.0486, 0.6876], ["O", 0.4515, 0.1894, 0.9184], ["Ge", 0.9512, 0.335, 0.7488], ["O", 0.3528, 0.7012, 0.9651], ["Ge", 0.2824, 0.5015, 0.7627], ["O", 0.8519, 0.244, 0.8647], ["Ge", 0.7058, 0.6297, 0.6979], ["Ge", 0.8417, 0.8855, 0.9377], ["O", 0.5772, 0.1309, 0.7265], ["Ge", 0.3216, 0.3716, 0.88], ["O", 0.0074, 0.8773, 0.9207], ["Ge", 0.354, 0.758, 0.9297], ["O", 0.6622, 0.3219, 0.9642], ["O", 0.4827, 0.5319, 0.886], ["Dy", 0.1687, 0.227, 0.7037], ["O", 0.0411, 0.2302, 0.8257], ["Dy", 0.2459, 0.0223, 0.9019], ["O", 0.4785, 0.9429, 0.7835], ["O", 0.1876, 0.499, 0.7935], ["O", 0.3163, 0.1684, 0.9656], ["Dy", 0.0032, 0.8014, 0.8208], ["O", 0.6442, 0.9042, 0.7382], ["O", 0.0496, 0.5176, 0.8403], ["Ge", 0.0309, 0.7376, 0.6512], ["Dy", 0.6466, 0.0542, 0.8708], ["Ge", 0.0147, 0.9516, 0.7627], ["O", 0.1494, 0.8146, 0.9656], ["Ge", 0.7328, 0.1935, 0.659], ["O", 0.988, 0.1045, 0.6784], ["Ge", 0.0038, 0.7375, 0.9413], ["O", 0.5165, 0.819, 0.9104], ["O", 0.8678, 0.1869, 0.7262], ["O", 0.4015, 0.1139, 0.8067], ["O", 0.8148, 0.1735, 0.628], ["O", 0.6665, 0.4881, 0.674], ["Ge", 0.8489, 0.1721, 0.93], ["Ge", 0.688, 0.0586, 0.7178], ["Ge", 0.0244, 0.3462, 0.8513], ["O", 0.8526, 0.0269, 0.9145], ["O", 0.1709, 0.9646, 0.8535], ["Ge", 0.5212, 0.4271, 0.7466], ["O", 0.955, 0.9635, 0.6282], ["O", 0.7337, 0.7416, 0.9115], ["O", 0.6835, 0.1524, 0.917], ["O", 0.3328, 0.6644, 0.626], ["O", 0.1416, 0.9708, 0.79], ["Ge", 0.037, 0.4665, 0.6634], ["O", 0.5019, 0.0152, 0.964], ["O", 0.2879, 0.8643, 0.9171], ["O", 0.3524, 0.2582, 0.8578], ["O", 0.905, 0.0054, 0.7822], ["O", 0.3665, 0.3362, 0.6718], ["O", 0.483, 0.4729, 0.6274], ["O", 0.901, 0.764, 0.7695], ["O", 0.9878, 0.6055, 0.917], ["Ge", 0.0625, 0.5012, 0.9297], ["O", 0.9893, 0.3291, 0.9161], ["Ge", 0.3457, 0.1018, 0.8422], ["O", 0.692, 0.8434, 0.9628], ["Ge", 0.3142, 0.953, 0.785], ["O", 0.135, 0.3708, 0.7411], ["O", 0.1693, 0.4298, 0.6773], ["Ge", 0.9174, 0.9326, 0.6659], ["O", 0.6922, 0.0387, 0.6803], ["O", 0.6355, 0.8373, 0.6293], ["O", 0.3943, 0.4317, 0.7707], ["O", 0.239, 0.579, 0.9172], ["O", 0.1897, 0.4081, 0.8691], ["Ge", 0.517, 0.8231, 0.7662], ["Ge", 0.3967, 0.024, 0.6552], ["O", 0.7364, 0.0199, 0.8237], ["Ge", 0.8949, 0.1347, 0.8028], ["O", 0.4033, 0.2559, 0.73], ["Ge", 0.4752, 0.7827, 0.6504], ["O", 0.367, 0.1587, 0.63], ["O", 0.0745, 0.6377, 0.6747], ["O", 0.0112, 0.4936, 0.6268], ["O", 0.1725, 0.3314, 0.9651], ["O", 0.847, 0.6414, 0.719], ["O", 0.3664, 0.677, 0.7494], ["O", 0.0269, 0.8591, 0.675], ["O", 0.015, 0.4994, 0.9658], ["Ge", 0.5322, 0.3547, 0.6517], ["O", 0.6766, 0.451, 0.764], ["Ge", 0.1002, 0.589, 0.8054], ["Ge", 0.3173, 0.3194, 0.9493], ["O", 0.5642, 0.1938, 0.6668], ["O", 0.8322, 0.1721, 0.9667], ["O", 0.5739, 0.7474, 0.794]]}, "definitions": "The barrier for holes is the channel's valence edge less the insulator's, and that for electrons is the insulator's conduction edge less the channel's. By our own rule, the glass's valence edge passes over one filled level for every 20 anions, which in oxides usually puts it 0.2 to 0.7 eV under the highest, and with nitrogen can put it further. Its conduction edge passes over up to as many empty levels that are spread over fewer than ten atoms.", "run_times": ["r²SCAN and HSE06 on the channel's crystal in our DFT code (8 atoms): 8 s on 16 vCPUs (Intel Xeon).", "melt, quench and vibrations of the glass with PET-MAD, 6 runs (112 atoms): 1,043 to 1,981 s each on 4 vCPUs (AMD EPYC, Intel Xeon).", "r²SCAN relaxation of the glass in our DFT code, 6 runs (112 atoms): 235 to 755 s each on 16 vCPUs (Intel Xeon).", "levels of the glass in our DFT code, once with HSE06 and twice with dielectric-dependent PBE0, 6 runs (112 atoms): 383 to 974 s each on 16 vCPUs (AMD EPYC, Intel Xeon).", "melt and quench of the insulator on the channel with PET-MAD, 10 runs (286 atoms): 770 to 3,437 s each on 16 vCPUs (AMD EPYC, Intel Xeon).", "r²SCAN relaxation of the stack in our DFT code, 10 runs (382 atoms): 250 to 632 s each on 16 vCPUs (AMD EPYC, Intel Xeon)."]}